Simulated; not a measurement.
{"film": "CoSi", "face": "CoSi(100)", "precursor": "Co(iPr-dad)2", "co_reactants": ["Si2H6"], "abbreviations": {"iPr-dad": "1,4-diisopropyl-1,4-diazabutadiene, C8H16N2"}, "about": "A calculated cycle of thermal atomic layer deposition (ALD), in growth on one face of the film itself, so it says nothing of nucleation on another material. Its values are calculated, and use a measurement only where they say so. The precursor and the process may never have been tried, and volatility wasn't calculated. * marks an adsorbed species, (g) a gas and (s) a solid. Formulas show which atoms are joined, and no multiple bonds.", "caveat": "In rev-vdW-DF2's tests of this slab with Cl, CO and an adatom, a finer k-mesh than the energies' moved an energy of adsorption by up to 0.008 eV (0.5%), a wider cell (where the site was the same) by 0.005 eV (0.3%), and more held layers by 0.01 eV (0.7%), where the percentages are of those energies' mean size. The clean slab has no moment in rev-vdW-DF2, but r²SCAN+rVV10 has a magnetic state that is 20 meV an atom lower, which isn't used.", "series": ["Thermal ALD on CoSi(100) with Si2H6, in which the metal's precursor changes", "Thermal ALD on CoSi(100) from Co(iPr-dad)2, in which the co-reactant changes", "Thermal ALD from Co(iPr-dad)2 and Si2H6, in which the film or its face changes"], "conditions": "Co(iPr-dad)2 at 10 Pa for 2 s, then Si2H6 at 100 Pa for 10 s, each followed by 5 s in vacuum.", "method": {"slab": "The slab was cut from the crystal at rev-vdW-DF2's lattice (a = 4.419 Å), and is 7.5 Å thick, with its lowest 50% of atoms held and Co and Si outermost. In rev-vdW-DF2 it had the lowest surface energy, by only 1 to 3%, of 29 endings of 6 low-index faces that aren't polar, each in its smallest cell, at chemical potentials midway between those of the film's equilibria with its two neighbouring solids.", "dft": "Plane-wave PAW DFT in our DFT code. Each adsorbed fragment and each step was calculated alone on a slab about 11 to 14 Å wide. Learned potentials proposed poses and paths, and rev-vdW-DF2 gave the structures and the adsorbates' harmonic vibrations. r²SCAN+rVV10, optB88-vdW and RPBE are single points on those. optB88-vdW is close kin to rev-vdW-DF2, so their agreement shows little. RPBE has no dispersion, and can leave a molecule unbound on those structures, which acts as a false barrier to its landing, so its kinetics means little for bulky precursors. r²SCAN+rVV10 would make this slab a magnet, so for states with a moment it ran without spin, and rev-vdW-DF2's change with spin was added. ", "network": "The steps were listed by rule: the loss of each ligand, the scissions of small fragments, chosen transfers of H and of ligands, and the ways to volatile products. A step outside that list may be faster. A metal complex or silane that any of our cycles doses is taken only in the pose in which it lands, even where a step makes it on the face. Some have a form that is lower by 0.2 to about 2 eV, so such a step can be far too slow. A larger ligand breaks down only by the one or two routes that a rough search with the learned potential PET-MAD found easiest, and takes H in one order. That choice matters: for one Ru precursor, adding other cycles' carbon fragments cut the growth 7 to 600 times, and the precursor's own deposition thousands of times.", "rates": "Harmonic transition-state theory, on the adsorbates' own modes less a saddle's lowest, with those under 50 cm⁻¹ raised to that, and ideal gases with their full entropy. There's no tunnelling, and equivalent paths count once. Diffusion and a molecule's landing in its adsorbed state are assumed to have no barrier. An atom joins or leaves a solid, with no barrier, as a bare adatom. On a flat face a lone one usually lies well above the solid, so the last ligand may leave more easily at a real step or island. A metal atom can also do so with one of the face's O, as at a kink, and in a further run with one halogen. Either can give etching, which may or may not be real. Where DFT's layers of a compound film's own elements, or of Al or Zn, gather into islands, atoms also pass straight between those and the solids, which can speed etching as well as growth, though a step's values are a lone adatom's. Other atoms first have to leave theirs.", "simulation": "Our own mean-field rate equations, with 15 sites a nm² and nothing fitted to measurements, ran from the clean face for up to 100 cycles. Residues can go on building up for thousands, so even a growth that isn't marked as still changing may later fall, or stop. By-products never return, one with a metal, Si or B but no C or H leaves no faster than its vapour pressure in that functional allows (where it isn't also a reactant, and the calculated solids and 100 Pa of O2 can make it up; RPBE's is often many powers of ten above the others', and can give false etching), and the face keeps its structure. In a cycle, residues stay on top and block the face, and a solid that their chemical potentials favour is only noted. The precursor was also run by itself, on the steps that all its cycles on this face share, and once more with its metal's carbides, nitrides, oxides and phosphides free to grow and one atomic layer of the film within reach. Any carbon of its own can also become graphite, with no barrier, in a third such run, and in no other. In those three its own O, and its N except on a nitride, are crowded as its other fragments are. No other solid has a surface of its own, so the model can miss the growth of an oxide that ends a real window. The cycles ended sooner only where they repeated exactly, or were very slow to integrate. Any others are marked as still changing if their deposit varied by over 5% plus 0.005 atoms a nm² in the last 30, unless they swing. A swing's mean can depend on the time steps. The metal and each calculated compound of the film's two elements can grow, with no barrier to nucleation or to mixing, though a bare metal atom reaches a compound only through its pure solid, and one atomic layer of the earlier film can react in each cycle, or in the whole of a reactant's run by itself. Many windows rest on that depth. Si or B that nothing takes up stays adsorbed, so its dose limits itself by assumption. Bare foreign adatoms that are under 1e-20 a site name no solid, unless the face also holds islands of them, or bare carbon chains.", "crowding": "A fragment's binding weakens as in DFT's layers of it, or of one with the same two or more atoms other than H, and steeply beyond the densest, which a small cell can make too sharp for a large ligand. Any other, and NH3, is raised by the layer's spreading pressure times its van der Waals footprint, and if it's volatile by at most its binding. Any attraction in DFT's layers is left out, unless single atoms gather into islands. A gas with a calculated vapour pressure counts as volatile above 1e-4 Pa, a sharp switch that can itself start or stop the growth. Only this cycle's own layers lend their curves, so another cycle on this face may crowd the same fragment differently. A molecule that may lie on top of the layer takes almost no room, so one that evaporates slowly can pile up past a layer. A metal complex's saddle is raised as its reactants are, and any other by the mean of its two sides. There are no hydrogen bonds between unlike species, so NH3 and H2O are hindered too much. In 5678 of our rev-vdW-DF2 calculations of a fragment or a saddle in a layer of another, made after this rule was chosen, the mean rise was 0.52 eV, and 0.80 eV by this rule, whose mean error was 0.50 eV (77% of the rises' mean size). 40% of those layers were of O, CO, Cl or F, and 75% on pure metals. A full layer can jam, since a step's products need their whole size in it, which can give a false lack of growth. Growth can be very sensitive to those sizes: making one residue 7% smaller cut one cycle's a hundredfold, and giving fragments that differ only in H their own sizes, in place of one, moved some onsets by over 200 K, in several functionals alike. The model also assumes that H crowds only H, that bare metal atoms crowd only each other, that a co-reactant's own O, N, halogen, Si, B, Al or Zn species crowd only each other (but for O beside a halide or oxide precursor), and that all the rest crowd each other. In DFT's layers those groups do crowd each other. The assumption stands in for a real layer's defects and for reactions on top of it, so the groups' amounts can add up to more than a real face holds. One further run has a single group. Where a layer was calculated in two cells, and its lone fragment binds more strongly in the wider one than in the narrower, that gain is left out, as is any smaller repulsion."}, "checks_against_measurements": ["This model missed our pass mark against published processes (70% of each outcome right, and temperatures within 50 K, better than guessing their median and 75% in order). So did an earlier version, whose cases guided its changes. It ran at its own doses, on flat faces, and is fitted to no case, but wasn't built blind to any. Growth counted, self-limited or not, at any temperature that the paper tried, unless one foreign solid stayed favoured. The figures are rev-vdW-DF2's. Its new cases are too few for a pass. Of 6 processes that grew the metal, it grew it in 3, but all of those are just old cases with one more dose. In 6 that grew an oxide or a nitride, it grew no metal, but nothing else either. For 7 precursors, its temperatures of decomposition were a mean 219 K from the published ones (42% of the absolute temperature; +162 K with its sign), or 120 K (23%; +40 K) if their carbon can become graphite, against 85 K for guessing their median. Many of the published ones are only upper bounds, and one is disputed. On the old cases, which are no test of the changes, it grew the metal in 19 of the 24 that did (RPBE in 4, and rev-vdW-DF2 in 2 if every adsorbate crowds every other), and wrongly in 3 of the 11 that didn't. It was off by 78 K (16%; +58 K) in 18 lowest reported temperatures of growth, against 47 K for guessing, and by 267 K (50%; +255 K) in 8 of decomposition, or 126 K (24%; +37 K) with graphite, against 86 K. Temperatures outside 50 to 650 °C count as those ends, and without graphite 9 of the 15 precursors didn't decompose below 650 °C. Most of the processes that grew the metal burn the ligands of Ru, Rh or Ir, and none confirms the model's growth from a chloride, or of a silicide or an aluminide.", "Against the tabulated enthalpies of 26 whole reactions of 12 precursors (halides, carbonyls and RuO₄), for each molecule of precursor, the mean absolute error was 1.57 eV (47% of the mean size) in rev-vdW-DF2, 1.59 (47%) in r²SCAN+rVV10, 1.94 (57%) in optB88-vdW and 1.76 (52%) in RPBE. Every one was too far uphill in every method, so the methods' spread doesn't show this error. VASP repeated three of them in all but RPBE, and was a further 0.05 to 0.36 eV uphill (2% to 13% of the error). In rev-vdW-DF2, 93 differences between them of over 0.3 eV (5.1 on average) were 15% off, and 95% had the right sign. So rev-vdW-DF2 missed our pass mark (0.5 eV and 15%). For 3 that burn two precursors' ligands, the mean absolute error was 5.53 eV (8.9% of the mean size) in rev-vdW-DF2, 4.46 (7.1%) in r²SCAN+rVV10, 5.67 (9.1%) in optB88-vdW and 4.88 (7.8%) in RPBE. So rev-vdW-DF2 missed our pass mark (the same).", "Against 15 barriers of small molecules on Ru, Rh, Ir and NiAl, derived from measurements (three are those of functionals that match molecular beams, one of them RPBE), the mean absolute error was 0.41 eV (46% of the mean size) in rev-vdW-DF2, 0.50 (55%) in r²SCAN+rVV10, 0.35 (39%) in optB88-vdW and 0.16 (18%) in RPBE. On average rev-vdW-DF2 put the 7 from the gas 0.56 eV (77%) too low, the 5 splittings on the surface 0.29 eV (31%) too low and the 3 recombinations 0.28 eV (22%) too high. In rev-vdW-DF2, 29 differences between them of over 0.2 eV (0.87 on average) were 58% off, and 86% had the right sign. So rev-vdW-DF2 missed our pass mark (0.2 eV and 25%, with differences under 50% off and 85% right in sign). RPBE met it. Trends between faces are barely tested. No measured case had a halogen, a precursor or a large ligand, or was on Mo or a silicide.", "Against 9 binding energies of H, O and small molecules on Ru, Rh and Ir, derived from measurements, the mean absolute error was 0.33 eV (29% of the mean size) in rev-vdW-DF2, 0.49 (43%) in r²SCAN+rVV10, 0.33 (29%) in optB88-vdW and 0.29 (25%) in RPBE. In rev-vdW-DF2, all of them were too strong. RPBE's error is mostly that of NH₃ and two alkanes, which it binds too weakly or not at all. In rev-vdW-DF2, 7 differences between them of over 0.2 eV (0.61 on average) were 25% off, and 100% had the right sign. So rev-vdW-DF2 missed our pass mark (0.2 eV and 25%, with differences under 50% off and 85% right in sign). Trends between faces are barely tested. No measured case had a halogen, a precursor or a large ligand, or was on Mo or a compound."], "this_network": {"fragments": 77, "steps": {"with a saddle": 107, "with an estimated top": 1}, "layers": 16}, "how_steps_are_given": "Each functional's list is the reaction energy and the barrier (electronic, in eV), and log10 of the rate constant per second at 200, 300 and 400 °C. All are for the bare face, and count from reactants that lie apart, so crowding changes them. A rate is the constant times each reactant's coverage, and a landing's is for one site at its dose's pressure. The bonds and the prefactor are rev-vdW-DF2's, and the prefactor goes with the electronic barrier at 300 °C. The lists of fastest steps rank only scissions, chosen transfers and desorption, and not additions or most other reverse steps, which may be faster.", "cycle": {"simulation": "rev-vdW-DF2's at 400 °C", "outcome": "no growth of CoSi, with solid SiC favoured", "route": "A closed route for one unit of film, which doesn't run at any useful rate. It's pieced together from the commonest steps in any of that simulation's cycles, with a preference for taking up a co-reactant and for ordinary by-products.", "net": {"reaction": "Co(iPr-dad)2(g) + 1/2 Si2H6(g) → CoSi(s) + 2 CH3CH(CH3)NCCHNC(CH3)CH3(g) + 7/2 H2(g)", "electronic energy, and free energy at 200, 300 and 400 °C with each gas at 1 bar, in eV": {"rev-vdW-DF2": [2.22, -1.24, -1.84, -2.44], "r²SCAN+rVV10": [3.06, -0.4, -1.0, -1.6], "optB88-vdW": [2.59, -0.86, -1.46, -2.07], "RPBE": [1.27, -2.19, -2.79, -3.39]}, "agreement": "The functionals agree on the sign at 300 °C, where they differ by up to 1.79 eV, or 101% of its mean size.", "by_other_methods": {"about": "Enthalpy at 298 K, partly from measurement. The gases and the solid's free atoms are in each method, in Gaussians, with rev-vdW-DF2's vibrations. The atoms condense by their elements' measured enthalpies of sublimation (CRC Handbook, 2000), and a compound forms from its elements in rev-vdW-DF2. It has no spin–orbit coupling, whose lowering of a heavy atom would put deposition further downhill. No rate or simulation uses it. Against the tabulated enthalpies of 12 reductions of gaseous halides and oxides by H₂, the mean absolute error was 0.46 eV (20% of the mean size) in ωB97M-V, 0.55 (23%) in ωB97M(2) and 0.35 (15%) in CCSD(T). So ωB97M-V missed our pass mark (0.5 eV and 15%). On the 26 reactions by which the slabs' methods were checked, the mean absolute error was 0.72 eV (21% of the mean size) in ωB97M-V, 0.85 (25%) in ωB97M(2) and 0.32 (9.4%) in CCSD(T). On the 3 that burn ligands, the mean absolute error was 1.68 eV (2.7% of the mean size) in ωB97M-V, 1.68 (2.7%) in ωB97M(2) and 0.32 (2.1%) in CCSD(T) (on the 1 that gave a value). No scored case had Rh or Ir. The double hybrid ωB97M(2) can break down on Ni and Co complexes: it gives 4.0 eV for Ni(CO)4 → Ni + 4 CO, over twice CCSD(T)'s 1.9. No scored case had Co.", "enthalpy_at_25_°C_eV": {"ωB97M-V": 2.08, "ωB97M(2)": 2.39}}}, "doses": [{"dose": "Co(iPr-dad)2", "sum": "Co(iPr-dad)2(g) + Si* → CoSi(s) + 2 CH3CH(CH3)NCCHNC(CH3)CH3(g) + 2 H2(g)", "steps": [{"step": "Co(iPr-dad)2(g) → Co(iPr-dad)2*", "rev-vdW-DF2": [-2.17, 0.0, 3.6, 3.6, 3.6], "r²SCAN+rVV10": [-2.12, 0.0, 3.6, 3.6, 3.6], "optB88-vdW": [-2.29, 0.0, 3.6, 3.6, 3.6], "RPBE": [0.75, 0.75, -14.5, -13.0, -11.9]}, {"step": "Co(iPr-dad)2* → Co(iPr-dad)* + iPr-dad*", "note": "Its top is the highest of several saddles.", "rev-vdW-DF2": [-2.52, 0.0, 13.0, 13.1, 13.1], "r²SCAN+rVV10": [-2.57, 0.0, 13.0, 13.1, 13.1], "optB88-vdW": [-2.24, 0.0, 13.0, 13.1, 13.1], "RPBE": [-2.08, 0.07, 12.7, 12.8, 12.9], "bonds_at_the_saddle": "Co–N 2.72 Å", "log10_prefactor": 13.1}, {"step": "Co(iPr-dad)* → Co(CH3CH(CH3)NCHCNCH(CH3)CH3)* + H*", "rev-vdW-DF2": [-0.04, 0.68, 8.5, 9.5, 10.2], "r²SCAN+rVV10": [-0.21, 0.62, 9.1, 10.0, 10.6], "optB88-vdW": [0.11, 0.73, 7.9, 9.0, 9.8], "RPBE": [0.23, 0.36, 11.7, 12.0, 12.2], "bonds_at_the_saddle": "C–H 1.60 Å", "log10_prefactor": 15.5}, {"step": "Co(CH3CH(CH3)NCHCNCH(CH3)CH3)* → Co* + CH3CH(CH3)NCHCNCH(CH3)CH3*", "rev-vdW-DF2": [0.6, 1.19, 0.8, 3.0, 4.6], "r²SCAN+rVV10": [0.74, -1.9, 0.8, 2.7], "optB88-vdW": [0.55, 1.09, 1.9, 3.9, 5.4], "RPBE": [0.45, 0.92, 3.7, 5.4, 6.6], "bonds_at_the_saddle": "Co–C 3.60 Å", "log10_prefactor": 13.5}, {"step": "iPr-dad* → CH3CH(CH3)NCHCNCH(CH3)CH3* + H*", "rev-vdW-DF2": [-0.22, 0.49, 9.8, 10.5, 11.0], "r²SCAN+rVV10": [-0.3, 0.52, 9.4, 10.2, 10.7], "optB88-vdW": [-0.2, 0.52, 9.5, 10.2, 10.7], "RPBE": [-0.13, 0.59, 8.7, 9.6, 10.2], "bonds_at_the_saddle": "C–H 1.48 Å", "log10_prefactor": 14.8}, {"step": "CH3CH(CH3)NCHCNCH(CH3)CH3* → CH3CH(CH3)NCCHNC(CH3)CH3* + H*", "times": "2", "rev-vdW-DF2": [0.49, 0.86, 4.4, 5.8, 6.8], "r²SCAN+rVV10": [0.51, 0.88, 4.2, 5.6, 6.6], "optB88-vdW": [0.55, 0.94, 3.6, 5.1, 6.2], "RPBE": [0.67, 1.05, 2.4, 4.1, 5.4], "bonds_at_the_saddle": "C–H 1.72 Å", "log10_prefactor": 13.3}, {"step": "CH3CH(CH3)NCCHNC(CH3)CH3* → CH3CH(CH3)NCCHNC(CH3)CH3(g)", "times": "2", "rev-vdW-DF2": [3.63, 3.63, -16.4, -9.8, -5.2], "r²SCAN+rVV10": [4.07, 4.07, -21.1, -13.6, -8.4], "optB88-vdW": [3.55, 3.55, -15.5, -9.0, -4.5], "RPBE": [1.18, 1.18, 9.7, 11.8, 13.1], "log10_prefactor": 22.1}, {"step": "2 H* → H2*", "times": "2", "rev-vdW-DF2": [-0.21, 0.22, 11.6, 12.0, 12.3], "r²SCAN+rVV10": [-0.26, 0.16, 12.2, 12.5, 12.7], "optB88-vdW": [-0.2, 0.26, 11.1, 11.6, 11.9], "RPBE": [-0.21, 0.26, 11.1, 11.6, 11.9], "bonds_at_the_saddle": "H–H 1.97 Å", "log10_prefactor": 13.9}, {"step": "H2* → H2(g)", "times": "2", "rev-vdW-DF2": [0.66, 0.66, 8.5, 9.6, 10.3], "r²SCAN+rVV10": [0.83, 0.83, 6.6, 8.0, 9.0], "optB88-vdW": [0.59, 0.59, 9.2, 10.2, 10.8], "RPBE": [0.44, 0.44, 10.8, 11.5, 11.9], "log10_prefactor": 15.3}, {"step": "Co* → Co(s)", "note": "r²SCAN+rVV10's energy is left out, since the adatom's borrowed change with spin wouldn't cancel against the solid's own. That functional's simulation still uses it.", "reaction_energy_eV": {"rev-vdW-DF2": -1.12, "optB88-vdW": -1.08, "RPBE": -0.96}}, {"step": "Co(s) + Si* → CoSi(s)", "reaction_energy_eV": {"rev-vdW-DF2": -1.09, "r²SCAN+rVV10": -0.94, "optB88-vdW": -1.0, "RPBE": -1.05}}]}, {"dose": "Si2H6", "sum": "1/2 Si2H6(g) → 3/2 H2(g) + Si*", "steps": [{"step": "Si2H6(g) → Si2H6*", "times": "1/2", "rev-vdW-DF2": [-2.26, 0.0, 5.0, 5.0, 4.9], "r²SCAN+rVV10": [-2.67, 0.0, 5.0, 5.0, 4.9], "optB88-vdW": [-2.06, 0.0, 5.0, 5.0, 4.9], "RPBE": [-1.33, 0.0, 5.0, 5.0, 4.9]}, {"step": "Si2H6* → SiH3SiH2* + H*, with no saddle by assumption", "times": "1/2", "note": "Many starts of Si2H6* fell apart as they relaxed on the learned potential PET-MAD, so the simulation lets it split and rejoin with no saddle, beside any path that has one. DFT didn't test that.", "reaction_energy_eV": {"rev-vdW-DF2": -0.5, "r²SCAN+rVV10": -0.54, "optB88-vdW": -0.39, "RPBE": -0.41}}, {"step": "SiH3SiH2* → SiH2* + SiH3*", "times": "1/2", "rev-vdW-DF2": [0.28, 0.36, 8.9, 9.6, 10.1], "r²SCAN+rVV10": [0.17, 0.31, 9.4, 10.0, 10.4], "optB88-vdW": [0.35, 0.35, 9.0, 9.6, 10.1], "RPBE": [0.38, 0.39, 8.6, 9.3, 9.8], "bonds_at_the_saddle": "Si–Si 3.16 Å", "log10_prefactor": 12.7}, {"step": "SiH3* → SiH2* + H*", "times": "1/2", "rev-vdW-DF2": [0.04, 0.2, 11.6, 11.9, 12.1], "r²SCAN+rVV10": [-0.02, 0.16, 12.1, 12.3, 12.5], "optB88-vdW": [0.09, 0.25, 11.1, 11.5, 11.8], "RPBE": [0.06, 0.18, 11.8, 12.1, 12.3], "bonds_at_the_saddle": "Si–H 2.28 Å", "log10_prefactor": 13.7}, {"step": "SiH2* → SiH* + H*", "rev-vdW-DF2": [0.24, 0.24, 11.4, 11.8, 12.0], "r²SCAN+rVV10": [0.4, 0.4, 9.8, 10.5, 11.0], "optB88-vdW": [0.25, 0.25, 11.4, 11.8, 12.0], "RPBE": [0.24, 0.24, 11.3, 11.7, 11.9], "bonds_at_the_saddle": "Si–H 2.51 Å", "log10_prefactor": 13.9}, {"step": "SiH* → Si* + H*", "rev-vdW-DF2": [-0.04, 0.01, 12.9, 12.9, 13.0], "r²SCAN+rVV10": [-0.05, 0.0, 13.0, 13.1, 13.1], "optB88-vdW": [-0.04, 0.03, 12.7, 12.8, 12.8], "RPBE": [-0.05, 0.02, 12.9, 12.9, 13.0], "bonds_at_the_saddle": "Si–H 2.17 Å", "log10_prefactor": 13.1}, {"step": "2 H* → H2*", "times": "3/2", "values": "as above"}, {"step": "H2* → H2(g)", "times": "3/2", "values": "as above"}]}]}, "competing_reactions": {"fastest_steps_of_each_reactant_and_ligand": {"Co(iPr-dad)2*": [{"step": "Co(iPr-dad)2* → Co(iPr-dad)* + iPr-dad*", "values": "as above"}, {"step": "Co(iPr-dad)2* → Co(CH3CH(CH3)NCHCNCH(CH3)CH3)(iPr-dad)* + H*", "rev-vdW-DF2": [-2.06, 0.82, 7.6, 8.9, 9.9], "r²SCAN+rVV10": [-2.1, 0.99, 5.7, 7.4, 8.6], "optB88-vdW": [-1.91, 0.85, 7.3, 8.6, 9.6], "RPBE": [-1.4, 0.31, 13.0, 13.1, 13.1], "bonds_at_the_saddle": "C–H 1.79 Å", "log10_prefactor": 16.1}, {"step": "Co(iPr-dad)2* → Co(iPr-dad)2(g)", "rev-vdW-DF2": [2.17, 2.17, 0.0, 4.0, 6.7], "r²SCAN+rVV10": [2.12, 2.12, 0.5, 4.4, 7.1], "optB88-vdW": [2.29, 2.29, -1.3, 2.9, 5.8], "RPBE": [-0.75, 0.0, 13.0, 13.1, 13.1], "log10_prefactor": 23.0}], "Si2H6*": [{"step": "Si2H6* → SiH3SiH2* + H*, with no saddle by assumption", "values": "as above"}, {"step": "Si2H6* → SiH3SiH2* + H*", "rev-vdW-DF2": [-0.5, 0.2, 11.2, 11.6, 11.8], "r²SCAN+rVV10": [-0.54, 0.21, 11.2, 11.5, 11.8], "optB88-vdW": [-0.39, 0.23, 11.0, 11.3, 11.6], "RPBE": [-0.41, 0.24, 10.9, 11.3, 11.5], "bonds_at_the_saddle": "Si–H 2.62 Å", "log10_prefactor": 13.4}, {"step": "Si2H6* → 2 SiH3*", "rev-vdW-DF2": [-0.26, 0.52, 6.7, 7.7, 8.4], "r²SCAN+rVV10": [-0.35, 0.61, 5.8, 6.9, 7.7], "optB88-vdW": [-0.13, 0.49, 7.0, 7.9, 8.5], "RPBE": [-0.09, 0.61, 5.7, 6.9, 7.6], "bonds_at_the_saddle": "Si–Si 3.40 Å", "log10_prefactor": 12.2}, {"step": "Si2H6* → Si2H6(g)", "rev-vdW-DF2": [2.26, 2.26, -6.6, -2.5, 0.3], "r²SCAN+rVV10": [2.67, 2.67, -11.0, -6.1, -2.7], "optB88-vdW": [2.06, 2.06, -4.4, -0.7, 1.9], "RPBE": [1.33, 1.33, 3.3, 5.6, 7.3], "log10_prefactor": 17.4}], "iPr-dad*": [{"step": "iPr-dad* → CH3CH(CH3)NCHCNCH(CH3)CH3* + H*", "values": "as above"}, {"step": "iPr-dad* → iPr-dad(g)", "rev-vdW-DF2": [2.8, 2.8, -9.3, -4.2, -0.6], "r²SCAN+rVV10": [3.16, 3.16, -13.2, -7.4, -3.4], "optB88-vdW": [2.74, 2.74, -8.7, -3.7, -0.2], "RPBE": [0.53, 0.53, 13.0, 13.1, 13.1], "log10_prefactor": 20.4}]}, "the_precursor_alone": {"about": "One dose and purge of the precursor on the clean face at 400 °C, in rev-vdW-DF2's simulation.", "gases_given_off_less_taken_up_per_nm2": {"H2(g)": 16, "HCN(g)": 5.3, "Co(iPr-dad)2(g)": -1.3, "CH3CH(CH3)NCCHNC(CH3)CH3(g)": 0.043, "iPr-dad(g)": 0.0052}, "left_on_each_nm2": {"CHCC*": 5.2, "C2*": 0.15}, "one_of_its_routes": "CoSi(s) + Co(iPr-dad)2(g) → Co2Si(s) + 4 HCN(g) + 4 CHCC* + 12 H2(g)", "steps": [{"step": "Co(iPr-dad)2(g) → Co(iPr-dad)2*", "values": "as above"}, {"step": "Co(iPr-dad)2* → Co(iPr-dad)* + iPr-dad*", "values": "as above"}, {"step": "Co(iPr-dad)* → Co(CH3CH(CH3)NCHCNCH(CH3)CH3)* + H*", "values": "as above"}, {"step": "Co(CH3CH(CH3)NCHCNCH(CH3)CH3)* → Co* + CH3CH(CH3)NCHCNCH(CH3)CH3*", "values": "as above"}, {"step": "iPr-dad* → CH3CH(CH3)NCHCNCH(CH3)CH3* + H*", "values": "as above"}, {"step": "CH3CH(CH3)NCHCNCH(CH3)CH3* → CH3CH(CH3)NCCHNC(CH3)CH3* + H*", "times": "2", "values": "as above"}, {"step": "CH3CH(CH3)NCCHNC(CH3)CH3* → CH3CH(CH3)NCCHN* + CH3CCH3*", "times": "2", "rev-vdW-DF2": [0.17, 1.3, 0.8, 3.1, 4.8], "r²SCAN+rVV10": [-0.01, 1.5, -1.4, 1.3, 3.2], "optB88-vdW": [0.18, 1.11, 2.8, 4.8, 6.2], "RPBE": [0.09, 0.84, 5.6, 7.1, 8.2], "bonds_at_the_saddle": "C–N 2.13 Å", "log10_prefactor": 14.5}, {"step": "CH3CH(CH3)NCCHN* → CH3C(CH3)NCCHN* + H*", "times": "2", "rev-vdW-DF2": [0.51, 1.0, 3.2, 4.9, 6.0], "r²SCAN+rVV10": [0.49, 0.98, 3.5, 5.1, 6.2], "optB88-vdW": [0.61, 1.13, 1.9, 3.7, 5.1], "RPBE": [0.68, 1.2, 1.2, 3.2, 4.6], "bonds_at_the_saddle": "C–H 1.68 Å", "log10_prefactor": 13.7}, {"step": "CH3C(CH3)NCCHN* → CH3C(CH2)NCCHN* + H*", "times": "2", "rev-vdW-DF2": [0.11, 0.58, 7.4, 8.3, 8.9], "r²SCAN+rVV10": [0.13, 0.58, 7.3, 8.3, 8.9], "optB88-vdW": [0.13, 0.64, 6.8, 7.8, 8.5], "RPBE": [0.29, 0.78, 5.3, 6.5, 7.5], "bonds_at_the_saddle": "C–H 1.72 Å", "log10_prefactor": 13.4}, {"step": "CH3C(CH2)NCCHN* → CH3C(CH)NCCHN* + H*", "times": "2", "rev-vdW-DF2": [0.54, 0.75, 7.2, 8.4, 9.3], "r²SCAN+rVV10": [0.6, 0.78, 6.9, 8.2, 9.1], "optB88-vdW": [0.51, 0.77, 7.0, 8.2, 9.1], "RPBE": [0.44, 0.64, 8.4, 9.4, 10.1], "bonds_at_the_saddle": "C–H 1.70 Å", "log10_prefactor": 15.0}, {"step": "CH3C(CH)NCCHN* → CH3C(CH)NC* + HCN*", "times": "2", "rev-vdW-DF2": [0.26, 1.15, 1.9, 4.0, 5.5], "r²SCAN+rVV10": [0.21, 1.18, 1.6, 3.7, 5.2], "optB88-vdW": [0.19, 1.2, 1.4, 3.5, 5.1], "RPBE": [-0.03, 1.08, 2.7, 4.6, 5.9], "bonds_at_the_saddle": "C–C 1.96 Å", "log10_prefactor": 14.1}, {"step": "CH3C(CH)NC* → CH3CCH* + CN*", "times": "2", "rev-vdW-DF2": [0.43, 0.98, 3.0, 4.7, 5.9], "r²SCAN+rVV10": [0.37, 0.94, 3.5, 5.1, 6.3], "optB88-vdW": [0.39, 1.09, 1.8, 3.7, 5.1], "RPBE": [0.35, 1.3, -0.4, 1.9, 3.5], "bonds_at_the_saddle": "N–C 2.06 Å", "log10_prefactor": 13.3}, {"step": "CH3CCH3* → CH3CCH2* + H*", "times": "2", "rev-vdW-DF2": [-0.13, 0.25, 11.3, 11.7, 12.0], "r²SCAN+rVV10": [-0.08, 0.27, 11.1, 11.5, 11.8], "optB88-vdW": [-0.14, 0.27, 11.1, 11.5, 11.8], "RPBE": [-0.11, 0.28, 11.0, 11.4, 11.7], "bonds_at_the_saddle": "C–H 1.75 Å", "log10_prefactor": 13.9}, {"step": "CH3CCH2* → CH3CCH* + H*", "times": "2", "rev-vdW-DF2": [0.71, 1.1, 2.7, 4.5, 5.8], "r²SCAN+rVV10": [0.73, 1.13, 2.4, 4.3, 5.6], "optB88-vdW": [0.72, 1.23, 1.2, 3.3, 4.8], "RPBE": [0.71, 1.24, 1.2, 3.3, 4.7], "bonds_at_the_saddle": "C–H 1.61 Å", "log10_prefactor": 14.2}, {"step": "CH3CCH* → CH3CC* + H*", "times": "4", "rev-vdW-DF2": [0.46, 0.78, 6.2, 7.4, 8.3], "r²SCAN+rVV10": [0.4, 0.72, 6.9, 8.0, 8.8], "optB88-vdW": [0.46, 0.89, 4.9, 6.4, 7.4], "RPBE": [0.34, 1.07, 3.1, 4.9, 6.1], "bonds_at_the_saddle": "C–H 1.78 Å", "log10_prefactor": 14.3}, {"step": "CH3CC* → CH2CC* + H*", "times": "4", "rev-vdW-DF2": [0.53, 0.91, 4.0, 5.5, 6.5], "r²SCAN+rVV10": [0.43, 0.82, 5.0, 6.3, 7.2], "optB88-vdW": [0.71, 1.14, 1.7, 3.5, 4.8], "RPBE": [0.86, 1.29, 0.0, 2.2, 3.7], "bonds_at_the_saddle": "C–H 1.76 Å", "log10_prefactor": 13.5}, {"step": "CH2CC* → CHCC* + H*", "times": "4", "rev-vdW-DF2": [0.18, 0.79, 5.1, 6.4, 7.3], "r²SCAN+rVV10": [0.23, 0.87, 4.2, 5.6, 6.7], "optB88-vdW": [0.18, 0.85, 4.5, 5.8, 6.8], "RPBE": [0.35, 0.99, 2.9, 4.6, 5.8], "bonds_at_the_saddle": "C–H 1.51 Å", "log10_prefactor": 13.3}, {"step": "CN* + H* → HCN*", "times": "2", "rev-vdW-DF2": [-0.12, 0.51, 7.9, 8.8, 9.5], "r²SCAN+rVV10": [-0.09, 0.52, 7.8, 8.8, 9.5], "optB88-vdW": [-0.11, 0.56, 7.3, 8.4, 9.1], "RPBE": [-0.09, 0.56, 7.3, 8.4, 9.1], "bonds_at_the_saddle": "C–H 1.51 Å", "log10_prefactor": 13.3}, {"step": "HCN* → HCN(g)", "times": "4", "rev-vdW-DF2": [1.27, 1.27, 3.6, 5.8, 7.4], "r²SCAN+rVV10": [1.48, 1.48, 1.3, 4.0, 5.8], "optB88-vdW": [1.21, 1.21, 4.3, 6.4, 7.8], "RPBE": [0.67, 0.67, 10.0, 11.1, 11.9], "log10_prefactor": 17.0}, {"step": "2 H* → H2*", "times": "12", "values": "as above"}, {"step": "H2* → H2(g)", "times": "12", "values": "as above"}, {"step": "Co* → Co(s)", "values": "as above"}, {"step": "2 CoSi(s) → Co2Si(s) + Si*", "reaction_energy_eV": {"rev-vdW-DF2": 0.94, "r²SCAN+rVV10": 0.9, "optB88-vdW": 0.84, "RPBE": 0.96}}, {"step": "Co(s) + Si* → CoSi(s)", "values": "as above"}]}, "by_thermodynamics": {"about": "Each reactant's most favourable overall reaction by itself or with the film, whatever its rate, among the calculated solids and this network's gases, by rev-vdW-DF2's free energy at 300 °C.", "Co(iPr-dad)2": {"reaction": "7 CoSi(s) + Co(iPr-dad)2(g) → 4 Co2Si(s) + Si3N4(s) + 8 C(s) + 8 CH4(g)", "electronic energy, and free energy at 200, 300 and 400 °C with each gas at 1 bar, in eV": {"rev-vdW-DF2": [-10.19, -14.91, -15.75, -16.57], "r²SCAN+rVV10": [-11.01, -15.74, -16.58, -17.4], "optB88-vdW": [-11.07, -15.79, -16.63, -17.46], "RPBE": [-9.34, -14.06, -14.9, -15.73]}, "agreement": "The functionals agree on the sign at 300 °C, where they differ by up to 1.73 eV, or 11% of its mean size."}, "Si2H6": {"reaction": "2 CoSi(s) + Si2H6(g) → 2 CoSi2(s) + 3 H2(g)", "electronic energy, and free energy at 200, 300 and 400 °C with each gas at 1 bar, in eV": {"rev-vdW-DF2": [-0.91, -1.91, -2.09, -2.28], "r²SCAN+rVV10": [-0.98, -1.97, -2.16, -2.35], "optB88-vdW": [-0.77, -1.77, -1.95, -2.14], "RPBE": [-0.42, -1.42, -1.6, -1.79]}, "agreement": "The functionals agree on the sign at 300 °C, where they differ by up to 0.56 eV, or 29% of its mean size."}}, "decomposition_in_the_gas": {"method": "Single points in Gaussian bases in our DFT code, on PBE0-D3(BJ) structures, for the single steps that a search with the learned potential OrbMol-v2 found likeliest. Saddles have transition-state theory's rates, and bonds that break without one a ceiling, from rejoining at every collision. The rates are for 10 Pa of the vapour in 100 Pa of N2, and are forward ones alone, so less is lost where the products rejoin. Surfaces, chains and routes of several steps aren't counted, and can be far faster. Against 5 measured rates of silanes' and aluminium alkyls' eliminations at high pressure, the rates were off by a mean factor of 18.1 in ωB97M-V, 19.8 in PBE0-D3(BJ) and 86.0 in r²SCAN-D4. As free-energy barriers, in ωB97M-V, 8 differences between them of over 0.2 eV (0.68 on average) were 29% off, and 100% had the right sign. So ωB97M-V missed our pass mark (tenfold, with differences under 50% off and 85% right in sign). No transition metal's rate was checked, nor the slowing at low pressure. These rates aren't in the simulation.", "Co(iPr-dad)2": {"fastest_at_400_°C": "Co(iPr-dad)2 → Co(CH3CH(CH3)NCHCHNCHCH3)(iPr-dad) + CH3", "doubts": ["The total lacks Co(iPr-dad)2 → Co(CH3CH(CH3)NCHCHNH)(iPr-dad) + CH3CHCH2, which has no rate but may be faster."], "log10 of a ceiling on the calculated channels' forward rate per second at 200, 300 and 400 °C": {"ωB97M-V": [-4.6, -0.4, 2.6], "PBE0-D3(BJ)": [-3.8, 0.3, 3.2], "r²SCAN-D4": [-2.3, 1.6, 4.3], "ωB97M(2)": [-4.8, -0.5, 2.5]}}, "Si2H6": {"fastest_at_400_°C": "Si2H6 → SiH4 + SiH2", "doubts": ["Some of these results are doubtful; see the notes after them."], "log10 of the calculated channels' forward rate per second at 200, 300 and 400 °C": {"ωB97M-V": [-7.6, -3.8, -1.2], "PBE0-D3(BJ)": [-9.8, -5.4, -2.5], "r²SCAN-D4": [-9.9, -5.5, -2.6], "ωB97M(2)": [-8.0, -4.1, -1.5], "CCSD(T)": [-8.0, -4.1, -1.5]}, "notes_on_the_results": {"doubts": ["This molecule is one of the check's. At 327 °C and high pressure, ωB97M-V's rate for single molecules is 25 times too fast."]}}}}, "simulated_growth": {"about": "Simulated every 25 °C. Growth is the metal's atoms a nm² in the last cycle, and counts from 0.15. It's unlimited, as in chemical vapour deposition, if it's over 30 or if a dose of the precursor by itself still deposits over a quarter as much after 200 to 1,900 s of it, on the shared steps, which lack any traps or routes that this cycle's add. That deposit may then still be changing, by tenfold or more. What one reactant deposits otherwise is named at about that share, and etching is a net loss of the metal. Such rates assume an endless supply of gas. Self-limited growth needn't be saturated, since the cycle may clear the residues that stop a reactant by itself. A window is where growth is self-limited, the metal's share of the deposit is within 9 at.% of the film's, the precursor doesn't go on depositing with its residues, and no foreign solid is named. One is named only if it's favoured at the end of every dose (in unlimited growth, of the precursor's), among the elements and the incomplete set of compounds, nearly all binary, that were calculated. The face also has to hold over one atom a nm² of each of its foreign elements, even if only in whole ligands, so a solid may be favoured within a window too. Of several, the one that gains most for each of its atoms is named, though another may be more stable. Wherever growth passed those tests as self-limited, up to five cycles were also run with the precursor's dose 100 times as long, and likewise with that of any co-reactant with Al or Zn. The precursor's part of a deposit is its metal, and that co-reactant's is all the rest. Unless that part was then under 4.5 atoms a nm², or under 7.5 times the usual growth, whole runs followed with the dose 10 and 100 times as long, and one that swings gives its mean. A rise from one length to the next is steep if each usual dose's length adds over 0.15 atoms a nm², and over a quarter of the usual growth. Growth doesn't count as self-limited where that part passes 45 atoms a nm² (80 for the precursor on a metal, with a co-reactant of Si or B, or with one of Al or Zn where the precursor alone deposits under 0.15) with or after a steep rise, even if it then levels off. Where the hundredfold dose gave under 45, but over 13.5 and over 22.5 times the usual growth, a dose 1,000 times as long was run too, which counts only if its own rise is steep. All those runs start from the clean face, which a longer dose can poison sooner, so a rise can be missed. The amounts are given up to 400 °C, and not for the further runs. All four functionals put every checked deposition from a halide, a carbonyl or RuO4 too far uphill, by about half of its enthalpy's mean size, so a lack of growth, or etching, may be false even where they agree.", "doubt": "At 525 to 550 °C in optB88-vdW the deposit rises in step with the precursor's dose, though the precursor alone deposits almost nothing. That run has only the shared steps, and may crowd the precursor's own O, N or Si differently, so either result may be false. The precursor's carbon has no sink in the model's main runs, so any that stays shuts the face, and limits the growth by assumption. A lack of deposition by the precursor alone, or a window's upper end, is therefore no sign that it's stable. In the other limit, if its carbon can also become graphite with no barrier, which may be too easy, the precursor alone first goes on depositing at 275 °C in rev-vdW-DF2. Only bare C atoms and chains become graphite, so any other fragments can jam the face, and delay that by over 100 K. Growth counts as self-limited at 575 to 600 °C in optB88-vdW, but may not be saturated, since at up to 100 K less the deposit rises steeply with a longer dose.", "rev-vdW-DF2": {"outcomes": {"50 to 100 °C": "no growth of CoSi, with solid Si3N4 favoured", "125 to 550 °C": "no growth of CoSi, with solid SiC favoured", "575 to 650 °C": "no growth of CoSi, with solid C favoured"}, "°C": [100, 150, 200, 250, 300, 350, 400], "Co in a cycle": [0.0083, 0, 0, 0, 0, 0, 0], "Si in a cycle": [0.017, 0, 0, 0.0063, 0.0063, 0, 0], "Co from the precursor alone, with no sink for its carbon": [0.021, 0.016, 0, 0, 0, 0, 0], "Co from the precursor alone, if its residues can form solids, and its carbon graphite, with no barrier": [0.021, 0.016, 0.0053, 0.01, 0.84, 1.7, 8.8], "still_changing_in_the_last_cycle": "100 to 125 °C", "C left in broken ligands by its first dose": [14, 14, 15, 16, 16, 16, 16], "at_400_°C_where_the_cycles_give_no_growth": {"left_on_each_nm2": {"Si*": 15, "CHCC*": 4.6, "C2*": 0.98}, "most_limiting_step": "C2H2* → C2H2(g), in the dose and purge of Si2H6. Its barrier on the bare face is 2.07 eV. Made ten times faster both ways, it raises the growth a few cycles later from 6.5e-05 to 0.00018, the most of 21 tried that pile up no residue. Over the last 20 of 200 more cycles the mean growth is 0.038 with that haste, and 0.0001 without."}}, "r²SCAN+rVV10": {"outcomes": {"50 to 250 °C": "no growth of CoSi, with solid Si3N4 favoured", "275 to 650 °C": "no growth of CoSi, with solid SiC favoured"}, "°C": [100, 150, 200, 250, 300, 350, 400], "Co in a cycle": [0, 0, 0, 0, 0, 0, 0], "Si in a cycle": [0, 0.0052, 0, 0, 0, 0, 0], "Co from the precursor alone, with no sink for its carbon": [0, 0, 0.01, 0, 0, 0, 0], "Co from the precursor alone, if its residues can form solids, and its carbon graphite, with no barrier": [0, 0, 0.011, 0, 0.66, 1.7, 10], "still_changing_in_the_last_cycle": "175 °C", "C left in broken ligands by its first dose": [14, 14, 14, 14, 15, 14, 15], "at_400_°C_where_the_cycles_give_no_growth": {"left_on_each_nm2": {"Si*": 15, "CHCC*": 3.7, "C2*": 1.9}, "most_limiting_step": "Co(iPr-dad)2* → Co(iPr-dad)* + iPr-dad*, in the dose and purge of Co(iPr-dad)2. Its barrier on the bare face is 0.00 eV. Made ten times faster both ways, it raises the growth a few cycles later from 0.00023 to 0.00042, the most of 21 tried that pile up no residue. Over the last 20 of 200 more cycles the mean growth is 0.00022 with that haste, and 0.00012 without."}}, "optB88-vdW": {"outcomes": {"50 to 125 °C": "no growth of CoSi, with solid Si3N4 favoured", "150 to 425 °C": "no growth of CoSi, with solid SiC favoured", "450 °C": "self-limited growth, off the film's composition, with solid SiC favoured", "475 to 550 °C": "growth, off the film's composition, with solid C favoured; the deposit rises steeply with a longer dose of Co(iPr-dad)2, to several layers", "575 to 600 °C": "self-limited growth, off the film's composition, with solid SiC favoured", "625 to 650 °C": "no growth of CoSi, with solid SiC favoured"}, "°C": [100, 150, 200, 250, 300, 350, 400], "Co in a cycle": [0, 0, 0, 0, 0, 0.013, 0.047], "Si in a cycle": [0, 0.0092, 0, 0, 0.0085, 0.026, 0.095], "Co from the precursor alone, with no sink for its carbon": [0.015, 0.029, 0, 0, 0, 0, 0.013], "Co from the precursor alone, if its residues can form solids, and its carbon graphite, with no barrier": [0.015, 0.029, 0, 0.0064, 0.5, 1.6, 4.6], "C left in broken ligands by its first dose": [14, 14, 13, 16, 16, 16, 16], "at_400_°C_where_the_cycles_give_no_growth": {"left_on_each_nm2": {"Si*": 15, "CHCC*": 4.9, "C2*": 0.4}, "most_limiting_step": "CH3CH(CH3)NCCHNC(CH3)CH3* → CH3CH(CH3)NCCHNC(CH3)CH3(g), in the dose and purge of Co(iPr-dad)2. Its barrier on the bare face is 3.55 eV. Made ten times faster both ways, it raises the growth a few cycles later from 0.047 to 0.13, the most of 35 tried that pile up no residue. Over the last 20 of 200 more cycles the mean growth is 0.13 with that haste, and 0.047 without."}}, "RPBE": {"outcomes": {"50 to 650 °C": "no growth of CoSi"}, "°C": [100, 150, 200, 250, 300, 350, 400], "Co in a cycle": [0, 0, 0, 0, 0, 0, 0], "Si in a cycle": [0, 0, 0, 0, 0, 0, 0], "Co from the precursor alone, with no sink for its carbon": [0, 0, 0, 0, 0, 0, 0], "Co from the precursor alone, if its residues can form solids, and its carbon graphite, with no barrier": [0, 0, 0, 0, 0, 0, 0], "C left in broken ligands by its first dose": [0, 0, 0, 0, 0, 0, 0], "at_400_°C_where_the_cycles_give_no_growth": {"left_on_each_nm2": {"Si*": 15}}}, "rev-vdW-DF2, if every adsorbate crowds every other": {"50 °C": "no growth of CoSi", "75 °C": "no growth of CoSi, with solid Si3N4 favoured", "100 °C": "no growth of CoSi", "125 °C": "no growth of CoSi, with solid C favoured", "150 °C": "no growth of CoSi, with solid Si3N4 favoured", "175 to 650 °C": "no growth of CoSi"}}, "one_simulated_cycle": {"about": "Cycle 100 of rev-vdW-DF2's simulation at 400 °C, on each nm². Only the largest amounts are given.", "doses": [{"dose": "Co(iPr-dad)2", "gases_given_off_less_taken_up": {}, "left_after_its_purge": {"Si*": 15, "CHCC*": 4.6, "C2*": 0.97}, "change_in_solids": {}}, {"dose": "Si2H6", "gases_given_off_less_taken_up": {}, "left_after_its_purge": {"Si*": 15, "CHCC*": 4.6, "C2*": 0.98}, "change_in_solids": {}}]}, "simulated_window_up_to_400_°C": {"rev-vdW-DF2": "none", "r²SCAN+rVV10": "none", "optB88-vdW": "none", "RPBE": "none", "agreement": "No functional has one.", "rev-vdW-DF2, if every adsorbate crowds every other": "none"}}